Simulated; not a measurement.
{"formula": "CaCu2ZnAl", "space_group": "Imm2", "property": "relaxed structure and formation energy", "method": {"name": "r²SCAN", "program": "dft", "known_error": "On alloys and other crystals with few anions or none in our tests, it missed measured formation enthalpies by 0.05 eV per atom and volumes by 1.5% on average. Its competing phases and elements may have used any of our builds. Put on one zero, their energies agreed within 0.13 meV per atom in nine of ten, but about one magnetic run in fifty ended in another state."}, "notes": ["A learned potential took the relaxation's first steps, and DFT finished it. No distortion of lower symmetry was looked for, except any that an order of spins or orbitals brings, so the crystal may be unstable against one.", "The hull is built from a list of measured and predicted phases of these elements, in the same method. Most of those were relaxed by a learned potential and then loosely by DFT, which in a few left the potential's cell as it was.", "In our tests the cohesive energies of 22 transition metals missed by 0.4 eV per atom on average, and a compound carries its elements' errors in proportion.", "The states at the Fermi level are averaged over about 0.1 eV.", "A label such as Cu1 counts that element's sites, in the structure's order.", "The formation energy is relative to fcc Ca, fcc Cu, hcp Zn and fcc Al.", "Our list of phases has no other structure of this formula, so none was compared."], "structure": {"cell": {"a": 3.895, "b": 4.126, "c": 10.854}, "sites": [["Ca", "2a", 0, 0, 0], ["Cu", "2a", 0, 0, 0.3908], ["Cu", "2b", 0, 0.5, 0.2601], ["Zn", "2a", 0, 0, 0.6163], ["Al", "2b", 0, 0.5, 0.7567]], "relaxed_in": "r²SCAN", "before_relaxation": {"source": "a calculated one from the Alexandria database", "space_group": "Imm2", "cell": {"a": 3.956, "b": 4.024, "c": 11.245}, "sites": [["Ca", "2a", 0, 0, 0], ["Cu", "2a", 0, 0, 0.3925], ["Cu", "2b", 0, 0.5, 0.2563], ["Zn", "2a", 0, 0, 0.6131], ["Al", "2b", 0, 0.5, 0.7596]]}}, "values": {"formation_energy_eV_per_atom": -0.191, "energy_above_hull_meV_per_atom": 100, "cohesive_energy_eV_per_atom": 3.18, "band_gap_eV": 0.0, "states_at_fermi_level_per_eV_per_atom": 0.52, "unenhanced_sommerfeld_coefficient_mJ_per_K2_per_mol_of_atoms": 1.23, "density_g_per_cm3": 4.94, "volume_Å3_per_atom": 17.44, "magnetic_order": "none", "dimensions_of_bonding": 3, "is_polar": true, "nearest_neighbours_Å": {"Cu–Al": 2.43, "Cu–Zn": 2.45, "Ca–Cu": 3.07}, "neighbours": {"Ca": "8 Cu (4 at 3.07, 2 at 3.25 and 2 at 3.50 Å), 4 Zn at 3.10 Å and 4 Al (2 at 3.35 and 2 at 3.40 Å)", "Cu1": "2 Al at 2.43 Å, 1 Zn at 2.45 Å, 2 Cu at 2.50 Å and 4 Ca at 3.07 Å", "Cu2": "2 Zn at 2.50 Å, 2 Cu at 2.50 Å, 4 Al at 2.84 Å and 4 Ca (2 at 3.25 and 2 at 3.50 Å)", "Zn": "3 Cu (1 at 2.45 and 2 at 2.50 Å), 2 Al at 2.57 Å and 4 Ca at 3.10 Å", "Al": "6 Cu (2 at 2.43 and 4 at 2.84 Å), 2 Zn at 2.57 Å and 4 Ca (2 at 3.35 and 2 at 3.40 Å)"}, "shortest_distances_of_other_pairs_Å": {"Ca–Ca": 3.89, "Zn–Zn": 3.89, "Al–Al": 3.89}, "lowest_mixture_of_other_formulas": [{"formula": "CaCu6Al5", "space_group": "Fddd", "share_of_atoms": 0.323, "formation_energy_eV_per_atom": -0.342, "structure_is_by_analogy": true}, {"formula": "CaCu2Al", "space_group": "P6_3/mmc", "share_of_atoms": 0.262, "formation_energy_eV_per_atom": -0.279, "structure_is_from": "Alexandria"}, {"formula": "CaZn2", "space_group": "Imma", "share_of_atoms": 0.231, "formation_energy_eV_per_atom": -0.318, "structure_is_from": "the Materials Project"}, {"formula": "Ca2Cu7Zn3", "space_group": "P2/m", "share_of_atoms": 0.185, "formation_energy_eV_per_atom": -0.181, "structure_is_by_analogy": true}], "energy_above_that_mixture_meV_per_atom": 100}, "notes_on_the_results": {"notes": ["No lower state came from starting with parallel spins."]}, "run_times": {"relaxation_and_ground_state": ["The learned potential PET-MAD, first guess at the structure, which DFT may not use (5 atoms): 13 s on 4 vCPUs (AMD EPYC).", "r²SCAN single point, 5 runs (5 atoms): from 6 s (120 k-points, spin-polarised) to 21 s (1,125 k-points) on 4 vCPUs (AMD EPYC), summing to 58 s.", "r²SCAN relaxation (5 atoms, 480 k-points, 9 steps): 25 s on 4 vCPUs (AMD EPYC).", "r²SCAN relaxation (5 atoms, 1,125 k-points, 5 steps): 11 s on 16 vCPUs (AMD EPYC).", "r²SCAN single point with band energies (5 atoms, 480 k-points, bands at 408 k-points): 20 s on 4 vCPUs (AMD EPYC).", "Together these used 11 vCPU-minutes."]}}